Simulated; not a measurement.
{"formula": "Li3Mg2OsO6", "space_group": "C2/m", "property": "Bader charges", "method": {"name": "r²SCAN, with Bader's analysis of the density", "program": "our DFT code", "known_error": "In our tests on over 100 crystals, our DFT code's and VASP's mean charges of an element differed by 0.01 e in the median, and by about 0.3 e at most, in perchlorates, where our DFT code's match a calculation with all the electrons."}, "notes": ["A Bader charge is not an oxidation state: in a salt it's usually smaller, and in an alloy it also counts how the atoms share the space.", "Our own script averages the atoms' charges, and gives any maximum of the density on a bond between two like atoms of a non-metal or metalloid to those atoms.", "The values leave out spin–orbit coupling.", "The remaining notes are on the crystal's structure and ground state.", "With spin–orbit coupling a gap in r²SCAN is usually too narrow, so it needn't be nearer the real one than the gap without.", "The magnetic orders were compared without spin–orbit coupling, which is strong on Os, and can change which is lowest.", "r²SCAN can choose the wrong magnetic order, or give one to a crystal that really has none."], "caution": "The crystal's structure or ground state is in some doubt; see the notes after the results.", "structure": {"cell": {"a": 5.15, "b": 8.916, "c": 5.115, "beta": 109.71}, "sites": [["Li", "2a", 0, 0, 0], ["Li", "4g", 0, 0.336, 0], ["Mg", "4h", 0, 0.1667, 0.5], ["Os", "2d", 0, 0.5, 0.5], ["O", "4i", 0.2574, 0, 0.7283], ["O", "8j", 0.236, 0.3406, 0.7307]], "relaxed_in": "r²SCAN", "starting_structure": "a calculated one from the Open Quantum Materials Database"}, "values": {"mean_charges_e": {"Li": 0.91, "Mg": 1.75, "Os": 2.24, "O": -1.41}, "mean_basin_volumes_Å3": {"Li": 3.0, "Mg": 4.4, "Os": 10.6, "O": 13.7}}, "ground_state": {"method": "r²SCAN", "program": "our DFT code", "energy_above_hull_meV_per_atom": 3, "magnetic_order": "antiferromagnetic"}, "notes_on_the_results": {"notes": ["The remaining notes are on the crystal's structure and ground state.", "A non-collinear magnetic order, of which none was calculated, is likely to be lower.", "Without a U, the gap in r²SCAN of a compound with moments on an open d shell can be several times too narrow."]}, "run_times": {"this_property": ["Our DFT code, r²SCAN single point with Bader charges (24 atoms, 256 k-points, spin-polarised): 15 s on 16 vCPUs (AMD EPYC)."]}}